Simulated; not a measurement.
{"formula": "Hf2AlGe3", "space_group": "Amm2", "property": "surface energy and work function", "of": {"face": "(1 0 0)", "terminations": ["HfAlGe, with HfGe2 at 1.88 Å beneath it as cut", "HfGe2, with HfAlGe at 1.88 Å beneath it as cut"]}, "method": {"name": "r²SCAN on a slab", "program": "dft", "known_error": "In our r²SCAN tests, work functions were 0.2 eV too low on average and up to 0.7 (37 faces of 16 crystals), and five elements' mean surface energies within 21% of measurement; compounds' are untested."}, "notes": ["The surface stress is rough: in our test on one face of a metal, it went from 0.8 to 1.9 N/m with the mesh and the thickness.", "The slab's two sides differ, so its energy and stress are their means, and any pair of numbers is in the order of the terminations.", "The slab is bare and stoichiometric. A learned potential (PET-OMat) chose its cut and starting positions, from which r²SCAN relaxed it, with its middle held. A reconstruction may have been missed, and no other thickness was tried.", "The values leave out spin–orbit coupling."], "structure": {"cell": {"a": 3.765, "b": 3.797, "c": 14.806}, "sites": [["Hf", "2a", 0, 0, 0], ["Hf", "2b", 0.5, 0, 0.201], ["Al", "2a", 0, 0, 0.3501], ["Ge", "2a", 0, 0, 0.664], ["Ge", "2b", 0.5, 0, 0.5356], ["Ge", "2b", 0.5, 0, 0.8512]], "relaxed_in": "r²SCAN", "starting_structure": "a calculated one, made by putting other elements into a structure from the Materials Project or the Crystallography Open Database and relaxing it with the learned potential PET-OMat", "slab": {"atoms": 24, "thickness_A": 15.1, "surface_cell": {"a": 3.8, "b": 7.64, "gamma": 75.6}}}, "values": {"mean_surface_energy_J_per_m2": 1.53, "work_function_eV": [4.27, 4.22], "mean_tensile_surface_stress_averaged_over_directions_N_per_m": 1.7, "outer_atoms_move_out_from_slab_middle_A": [{"Hf": -0.08, "Al": -0.02, "Ge": 0.09}, {"Hf": -0.07, "Ge": {"least": -0.07, "greatest": 0.11}}]}, "ground_state": {"method": "r²SCAN", "program": "dft", "energy_above_hull_meV_per_atom": 0, "magnetic_order": "none"}, "notes_on_the_results": {"notes": ["The cut breaks 17.8 Hf–Ge (2.73 to 2.90 Å), 7.1 Al–Ge (2.67 Å), 3.6 Ge–Ge (2.68 Å), 3.6 Hf–Al (2.90 Å) and 3.6 Hf–Hf (3.52 Å) bonds per nm², for the two new faces together.", "Another cut of this face gives 1.53 J/m²."]}, "run_times": {"this_property": ["The learned potential PET-OMat, first guess at the structure, which DFT may not use (6 atoms): 8 s on 4 vCPUs (Intel Xeon).", "The learned potential PET-OMat, screening and relaxations of candidate slabs, 3 runs (at most 112 atoms): from 64 s (1 face) to 2.6 min (13 faces) on 16 vCPUs (AMD EPYC), summing to 4.8 min.", "r²SCAN relaxation in a fixed cell (12 atoms, 100 k-points, cell with vacuum, 4 steps): 60 s on 4 vCPUs (Intel Xeon 6975P-C).", "r²SCAN relaxation in a fixed cell, 4 runs (cell with vacuum): from 63 s (24 atoms, 50 k-points, 5 steps) to 11 min (60 atoms, 25 k-points, 9 steps) on 16 vCPUs (Intel Xeon), summing to 16 min.", "r²SCAN single point, 5 runs: from 56 s (6 atoms, 2,100 k-points) to 4.3 min (48 atoms, 60 k-points, cell with vacuum) on 4 vCPUs, summing to 11 min.", "r²SCAN single point, 5 runs: from 41 s (6 atoms, 2,160 k-points) to 8.1 min (60 atoms, 56 k-points, cell with vacuum) on 16 vCPUs (Intel Xeon), summing to 15 min.", "Together these used 10 vCPU-hours.", "These runs were for 5 cuts of its faces together."]}}